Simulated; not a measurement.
{"formula": "Cs4CdU3O12", "space_group": "Im-3m", "property": "Bader charges", "method": {"name": "r²SCAN, with Bader's analysis of the density", "program": "our DFT code", "known_error": "In our tests on over 100 crystals, our DFT code's and VASP's mean charges of an element differed by 0.01 e in the median, and by about 0.3 e at most, in perchlorates, where our DFT code's match a calculation with all the electrons."}, "notes": ["Sites are numbered by element in the order of the structure's list, and are given only where an element's atoms differ by 0.05 e or more.", "A Bader charge is not an oxidation state: in a salt it's usually smaller, and in an alloy it also counts how the atoms share the space.", "Our own script averages the atoms' charges, and gives any maximum of the density on a bond between two like atoms of a non-metal or metalloid to those atoms.", "The values leave out spin–orbit coupling.", "The remaining notes are on the crystal's structure and ground state.", "Where empty 5f levels set the gap, that in r²SCAN can be far narrower than a hybrid functional's, and we haven't tested it against measurement.", "With spin–orbit coupling a gap in r²SCAN is usually too narrow, so it needn't be nearer the real one than the gap without."], "structure": {"cell": {"a": 8.788}, "sites": [["Cs", "8c", 0.25, 0.25, 0.25], ["Cd", "2a", 0, 0, 0], ["U", "6b", 0, 0.5, 0.5], ["O", "12d", 0.25, 0, 0.5], ["O", "12e", 0.2776, 0, 0]], "relaxed_in": "r²SCAN", "starting_structure": "a calculated one from the Alexandria database"}, "values": {"mean_charges_e": {"Cs": 0.84, "Cd": 1.37, "U": 2.96, "O": -1.14}, "charges_of_unlike_sites_e": {"O1": -1.18, "O2": -1.09}, "mean_basin_volumes_Å3": {"Cs": 28.1, "Cd": 16.1, "U": 14.3, "O": 14.0}}, "ground_state": {"method": "r²SCAN", "program": "our DFT code", "energy_above_hull_meV_per_atom": 30, "magnetic_order": "none"}, "run_times": {"this_property": ["Our DFT code, r²SCAN single point with Bader charges (20 atoms, 5×5×5 k-mesh): 30 s on 4 vCPUs (Intel Xeon)."]}}